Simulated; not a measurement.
{"formula": "La2Au5Sn3", "space_group": "C2/c", "property": "relaxed structure and formation energy", "method": {"name": "r²SCAN", "program": "our DFT code", "known_error": "On alloys and other crystals with few anions or none in our tests, it missed measured formation enthalpies by 0.05 eV per atom and volumes by 1.5% on average. Its competing phases and elements may have used any of our builds. Put on one zero, their energies agreed within 0.13 meV per atom in nine of ten, but about one magnetic run in fifty ended in another state."}, "notes": ["The values with spin–orbit coupling rest on a further run, with no atom moved. All the others leave it out. In our tests on six compounds, our DFT code and VASP differed by 0.01 eV per atom on average in the coupling's effect on the formation energy.", "The hull is built from a list of measured and predicted phases of these elements, in the same method. Most of those were relaxed by a learned potential and then loosely by DFT, which in a few left the potential's cell as it was.", "In our tests the cohesive energies of 22 transition metals missed by 0.4 eV per atom on average, and a compound carries its elements' errors in proportion.", "The states at the Fermi level are averaged over about 0.1 eV.", "A label such as Au1 counts that element's sites, in the structure's order.", "The formation energy is relative to double hcp La, fcc Au and grey Sn.", "Our list of phases has no other structure of this formula, so none was compared.", "r²SCAN puts grey tin, the reference for Sn, about 0.1 eV per atom too far below white tin, the metal (against the real difference in Mehl et al., arXiv:2010.07168). So a metal's formation energy can be about 0.1 eV too high for each Sn atom, as our fit to measured intermetallics also finds, with a wide scatter. That changes its energy above the hull only where elemental Sn is a competing phase."], "structure": {"cell": {"a": 12.912, "b": 12.943, "c": 6.612, "beta": 120.2}, "sites": [["La", "8f", 0.2368, 0.1286, 0.2458], ["Au", "4e", 0, 0.0133, 0.25], ["Au", "4e", 0, 0.2469, 0.25], ["Au", "4e", 0, 0.7267, 0.25], ["Au", "8f", 0.1441, 0.3832, 0.1732], ["Sn", "4e", 0, 0.5099, 0.25], ["Sn", "8f", 0.1231, 0.131, 0.649]], "relaxed_in": "r²SCAN", "before_relaxation": {"source": "a calculated one from the Alexandria database", "space_group": "C2/c", "cell": {"a": 13.072, "b": 12.968, "c": 6.674, "beta": 120.45}, "sites": [["La", "8f", 0.2351, 0.1288, 0.245], ["Au", "4e", 0, 0.0128, 0.25], ["Au", "4e", 0, 0.2491, 0.25], ["Au", "4e", 0, 0.7261, 0.25], ["Au", "8f", 0.1459, 0.3837, 0.174], ["Sn", "4e", 0, 0.5078, 0.25], ["Sn", "8f", 0.1229, 0.1318, 0.6493]]}}, "values": {"formation_energy_eV_per_atom": -0.649, "energy_above_hull_meV_per_atom": 20, "cohesive_energy_eV_per_atom": 4.12, "band_gap_eV": 0.0, "states_at_fermi_level_per_eV_per_atom": 0.45, "unenhanced_sommerfeld_coefficient_mJ_per_K2_per_mol_of_atoms": 1.06, "density_g_per_cm3": 11.26, "volume_Å3_per_atom": 23.87, "magnetic_order": "none", "formation_energy_with_spin_orbit_eV_per_atom": -0.662, "band_gap_with_spin_orbit_eV": 0.0, "states_at_fermi_level_with_spin_orbit_per_eV_per_atom": 0.45, "dimensions_of_bonding": 3, "is_polar": false, "nearest_neighbours_Å": {"Au–Sn": 2.63, "La–Au": 3.35}, "neighbours": {"La": "10 Au at 3.35 to 3.79 Å and 6 Sn at 3.45 to 3.81 Å [1 more Sn at 4.03 Å]", "Au1": "4 Sn (2 at 2.74 and 2 at 2.75 Å), 3 Au (1 at 3.02 and 2 at 3.32 Å) and 4 La (2 at 3.42 and 2 at 3.66 Å)", "Au2": "3 Sn (2 at 2.74 and 1 at 3.40 Å), 5 Au (2 at 2.79, 1 at 3.02 and 2 at 3.32 Å) and 4 La (2 at 3.43 and 2 at 3.72 Å)", "Au3": "3 Sn (2 at 2.73 and 1 at 2.81 Å), 4 Au (2 at 2.84 and 2 at 3.32 Å) and 4 La (2 at 3.61 and 2 at 3.68 Å)", "Au4": "3 Sn (1 at 2.63, 1 at 2.71 and 1 at 2.82 Å), 2 Au at 2.79 and 2.84 Å and 4 La at 3.35 to 3.79 Å", "Sn1": "6 Au (5 at 2.71 to 2.82 and 1 at 3.40 Å), 2 Sn at 3.32 Å and 4 La (2 at 3.72 and 2 at 3.81 Å) [distorted cuboctahedron]", "Sn2": "5 Au at 2.63 to 2.75 Å and 4 La at 3.45 to 3.63 Å [1 more La at 4.03 Å]"}, "lowest_mixture_of_other_formulas": [{"formula": "LaAu2Sn2", "space_group": "P2_1/m", "share_of_atoms": 0.726, "formation_energy_eV_per_atom": -0.669, "structure_is_from": "our own calculations"}, {"formula": "La14Au51", "space_group": "P-6", "share_of_atoms": 0.255, "formation_energy_eV_per_atom": -0.712, "structure_is_from": "the Materials Project"}, {"formula": "AuSn", "space_group": "P6_3/mmc", "share_of_atoms": 0.02, "formation_energy_eV_per_atom": -0.13, "structure_is_from": "the Materials Project"}], "energy_above_that_mixture_meV_per_atom": 20}, "notes_on_the_results": {"notes": ["DFT reaches this structure both by itself and after a learned potential has taken the relaxation's first steps. No distortion of lower symmetry was looked for, except any that an order of spins or orbitals brings, so the crystal may be unstable against one.", "The relaxed crystal is itself among the listed phases, one from Alexandria.", "No lower state came from starting with parallel or opposed spins."]}, "run_times": {"relaxation_and_ground_state": ["The learned potential PET-MAD, first guess at the structure, which DFT may not use (20 atoms): 13 s on 4 vCPUs (AMD EPYC).", "Our DFT code, r²SCAN single point, 11 runs: from 21 s (20 atoms, 18 k-points, spin-polarised) to 3.3 min (40 atoms, 40 k-points, spin-polarised, light settings) on 4 vCPUs, summing to 15 min.", "Our DFT code, r²SCAN single point, 2 runs: 3 s (20 atoms, 245 k-points) and 4 s (40 atoms, 48 k-points, spin-polarised, light settings) on one H100 GPU.", "Our DFT code, r²SCAN relaxation, 2 runs (20 atoms): 24 s (32 k-points, 4 steps) and 84 s (90 k-points, 7 steps) on 4 vCPUs (AMD EPYC 9R45).", "Our DFT code, r²SCAN single point with band energies (20 atoms, 96 k-points, bands at 170 k-points): 4.4 min on 4 vCPUs (Intel Xeon Platinum 8488C).", "Our DFT code, r²SCAN single point with density of states (20 atoms, 45 k-points, 360-point k-mesh for the density of states): 1.7 min on 4 vCPUs (Intel Xeon Platinum 8488C).", "Our DFT code, r²SCAN+SOC single point with density of states (20 atoms, 45 k-points, 360-point k-mesh for the density of states): 6 s on one H100 GPU.", "Together these used 91 vCPU-minutes and 13 s of an H100."]}}